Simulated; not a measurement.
{"formula": "AgBO2", "space_group": "Cc", "property": "electric field gradients and quadrupole couplings", "method": {"name": "r²SCAN", "program": "dft", "known_error": "In our tests on 74 crystals, 83 quadrupole couplings of various elements lay typically 10% from the measured ones, and within 25% four times in five, though small ones can be far off."}, "notes": ["The gradients are for atoms at rest. Vzz is the tensor's principal value of largest size. A coupling is the size of eQVzz/h, for the isotope's tabulated quadrupole moment Q (Stone, IAEA, INDC(NDS)-0833, 2021). A site's number counts its element's sites in the structure's order.", "The remaining notes are on the crystal's structure and ground state.", "r²SCAN puts Cu's and Ag's filled d levels too high, so such a compound's gap is typically 0.8 to 1.5 eV too narrow, and can close."], "caution": "The crystal's structure or ground state is in some doubt; see the notes after the results.", "values": {"sites": {"Ag": {"Vzz_1e21_V_per_m2": -17.4, "asymmetry": 0.28}, "B": {"Vzz_1e21_V_per_m2": 2.6, "asymmetry": 0.27, "Vzz_axis": "at 88° to its shortest bond (to O)", "isotope": "11B", "quadrupole_coupling_size_MHz": 2.55, "highest_NQR_line_MHz": 1.29}, "O1": {"Vzz_1e21_V_per_m2": 9.32, "asymmetry": 0.51, "isotope": "17O", "quadrupole_coupling_size_MHz": 5.77, "highest_NQR_line_MHz": 1.65}, "O2": {"Vzz_1e21_V_per_m2": -7.99, "asymmetry": 0.41, "isotope": "17O", "quadrupole_coupling_size_MHz": 4.94, "highest_NQR_line_MHz": 1.44}}}, "structure": {"cell": {"a": 4.271, "b": 12.303, "c": 4.412, "beta": 99.61}, "sites": [["Ag", "4a", 0, 0.2404, 0], ["B", "4a", 0.1449, 0.0494, 0.6109], ["O", "4a", 0.0839, 0.0366, 0.293], ["O", "4a", 0.2608, 0.1448, 0.7309]], "relaxed_in": "r²SCAN", "starting_structure": "a calculated one from the Open Quantum Materials Database"}, "ground_state": {"method": "r²SCAN", "program": "dft", "energy_above_hull_meV_per_atom": 63, "magnetic_order": "none"}, "notes_on_the_results": {"notes": ["By Löwdin's projections, B's p orbital along the axis of Vzz holds 0.51 electrons, and the two across it 0.61 each on average. These counts move charge from anions to cations, so they compare only between sites with like neighbours, and to about 0.03 electron. In our tests an imbalance of under 0.2 electron followed the gradient poorly.", "The remaining notes are on the crystal's structure and ground state.", "Another structure of this formula, one from the Materials Project in space group Pbcn, lies 63 meV per atom below the crystal."]}, "run_times": {"this_property": ["r²SCAN single point with electric field gradients (8 atoms, 315 k-points): 20 s on 4 vCPUs (Intel Xeon).", "r²SCAN single point (8 atoms, 315 k-points): 11 s on 4 vCPUs (AMD EPYC).", "Together these used 2.1 vCPU-minutes."]}}